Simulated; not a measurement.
{"formula": "Ca2AlOsO6", "space_group": "P2_1/c", "property": "electric field gradients and quadrupole couplings", "method": {"name": "r²SCAN", "program": "dft", "known_error": "These runs use the DFT code's usual PAW data, as the ground state did."}, "notes": ["The gradients are for atoms at rest. Vzz is the tensor's principal value of largest size. A coupling is the size of eQVzz/h, for the isotope's tabulated quadrupole moment Q (Stone, IAEA, INDC(NDS)-0833, 2021). A site's number counts its element's sites in the structure's order.", "Spin–orbit coupling is left out, which can move the gradients at and beside Os. In our tests it moved some heavy elements' by next to nothing, and Bi's in Bi₂Se₃ by over half.", "We haven't compared a gradient at Os with measurement, so the known error doesn't cover it.", "The gradients are those of the magnetic state, whose order, uneven filling of the orbitals or slight distortion can give a site a gradient or an asymmetry that the structure's symmetry forbids. Where it makes a site's atoms differ, the largest is given. An NQR line leaves out the hyperfine field of that order, which would split it.", "The gradient at Os depends on how its open d shell is filled, which spin–orbit coupling, left out here, can change. In our tests on four salts of Fe with nearly degenerate d orbitals, the splittings were mostly 1.6 to 3 times too large.", "The remaining notes are on the crystal's structure and ground state.", "The magnetic orders were compared without spin–orbit coupling, which is strong on Os, and can change which is lowest.", "r²SCAN can choose the wrong magnetic order, or give one to a crystal that really has none."], "caution": "The crystal's structure or ground state is in some doubt; see the notes after the results.", "values": {"sites": {"Ca": {"Vzz_1e21_V_per_m2": -2.13, "asymmetry": 0.74, "isotope": "43Ca", "quadrupole_coupling_size_MHz": 2.1, "highest_NQR_line_MHz": 0.424}, "Al": {"Vzz_1e21_V_per_m2": -0.24, "asymmetry": 0.1, "isotope": "27Al", "quadrupole_coupling_size_MHz": 0.858, "highest_NQR_line_MHz": 0.257}, "Os": {"Vzz_1e21_V_per_m2": -1.81, "asymmetry": 0.44, "Vzz_axis": "at 22° to its shortest bond (to O)", "isotope": "189Os", "quadrupole_coupling_size_MHz": 37.7, "highest_NQR_line_MHz": 19.5}, "O1": {"Vzz_1e21_V_per_m2": 7.42, "asymmetry": 0.16, "isotope": "17O", "quadrupole_coupling_size_MHz": 4.59, "highest_NQR_line_MHz": 1.37}, "O2": {"Vzz_1e21_V_per_m2": 7.39, "asymmetry": 0.17, "isotope": "17O", "quadrupole_coupling_size_MHz": 4.58, "highest_NQR_line_MHz": 1.36}, "O3": {"Vzz_1e21_V_per_m2": 7.34, "asymmetry": 0.05, "isotope": "17O", "quadrupole_coupling_size_MHz": 4.54, "highest_NQR_line_MHz": 1.36}}}, "structure": {"cell": {"a": 5.316, "b": 5.381, "c": 9.225, "beta": 125.13}, "sites": [["Ca", "4e", 0.2414, 0.0407, 0.7494], ["Al", "2a", 0, 0, 0], ["Os", "2d", 0.5, 0, 0.5], ["O", "4e", 0.1675, 0.2137, 0.4623], ["O", "4e", 0.2493, 0.7067, 0.4621], ["O", "4e", 0.3183, 0.0156, 0.2457]], "relaxed_in": "r²SCAN", "starting_structure": "a guess, made by putting other elements into another crystal's structure, and relaxing or resizing it with learned potentials"}, "ground_state": {"method": "r²SCAN", "program": "dft", "energy_above_hull_meV_per_atom": 0, "magnetic_order": "antiferromagnetic"}, "notes_on_the_results": {"notes": ["By Löwdin's projections in the DFT code, Os's d orbitals hold 5.74 electrons, and dxy + dx²−y² − (dxz + dyz)/2 − dz² is −0.02, with z along the axis of Vzz. These counts move charge from anions to cations, so they compare only between sites with like neighbours, and to about 0.03 electron. A positive imbalance makes Vzz more positive, but uneven p orbitals, which aren't counted, often outweigh it.", "The remaining notes are on the crystal's structure and ground state.", "Without a U, the gap in r²SCAN of a compound with moments on an open d shell can be several times too narrow."]}, "run_times": {"this_property": ["r²SCAN single point with electric field gradients (20 atoms, 200 k-points, spin-polarised): 2.6 min on 4 vCPUs (Intel Xeon).", "r²SCAN single point (20 atoms, 200 k-points, spin-polarised): 63 s on 16 vCPUs (Intel Xeon).", "Together these used 27 vCPU-minutes."]}}